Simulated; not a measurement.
{"formula": "Mg3AgAl3Ge2", "space_group": "P-62m", "property": "plasma frequency and Fermi velocity", "method": {"name": "r²SCAN", "program": "The DFT code and BoltzTraP2 26.3.1", "known_error": "In our tests on 28 metals, its plasma frequencies missed the measured ones by 13% in the median and were mostly too high, most of all in the magnets Fe and FeSn, at 1.7 and 2.6 times the measured."}, "notes": ["BoltzTraP2 interpolated the bands from 288 irreducible k-points. The sums over the Fermi surface are at 300 K, without spin–orbit coupling. The plasma frequency is Drude's, unscreened. All electrons are taken to have one mean free path λ, which isn't calculated. Correlations that make electrons heavier are left out."], "values": {"plasma_frequency_eV": 4.35, "rms_fermi_velocity_1e5_m_per_s": 7.09, "resistivity_times_mean_free_path_1e-16_ohm_m2": 19.1, "lowest_plasma_frequency_eV": 4.28, "highest_plasma_frequency_eV": 4.39, "resistivity_times_mean_free_path_along_best_axis_1e-16_ohm_m2": 18.4, "resistivity_times_mean_free_path_along_worst_axis_1e-16_ohm_m2": 20.9}, "structure": {"cell": {"a": 6.742, "c": 4.143}, "sites": [["Mg", "3f", 0.412, 0, 0], ["Ag", "1a", 0, 0, 0], ["Al", "3g", 0.7527, 0, 0.5], ["Ge", "2d", "1/3", "2/3", 0.5]], "relaxed_in": "r²SCAN", "starting_structure": "a calculated one from the Alexandria database"}, "ground_state": {"method": "r²SCAN", "program": "dft", "energy_above_hull_meV_per_atom": 39, "magnetic_order": "none"}, "notes_on_the_results": {"notes": ["The plasma frequency is 4.39 eV in the ab plane and 4.28 along c, with a root mean square of 4.35. On their own k-mesh, these sums have 0.26 states per eV and atom at the Fermi level.", "The resistivity times λ is 18.4 × 10⁻¹⁶ Ω m² in the ab plane and 20.9 along c, with a harmonic mean of 19.1."]}, "run_times": {"this_property": ["r²SCAN single point with band energies, 2 runs (9 atoms, 360 k-points): 17 s (bands at 48 k-points) and 38 s (bands at 126 k-points) on 4 vCPUs.", "r²SCAN single point with band energies, 3 runs (9 atoms, 360 k-points): from 12 s (bands at 288 k-points) to 20 s (bands at 320 k-points) on 16 vCPUs (AMD EPYC), summing to 46 s.", "BoltzTraP2, band interpolation and Boltzmann transport, 3 runs (9 atoms, 6 bands): from 5 s (126 irreducible k-points) to 9 s (288 irreducible k-points) on 4 vCPUs (AMD EPYC), summing to 20 s.", "Together these used 17 vCPU-minutes."]}}